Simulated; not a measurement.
{"series": "cyclo[C(CH2CH3)CH2CH2CH2CH2]*, on the clean faces of conductors", "what_changes": "the face", "about": "These values are gathered from the members' own records, and the series may have further members that aren't given here. A pair of members is compared in the methods that have both. The methods disagree on it if two put it in opposite orders, each by more than any stated margin, and it's otherwise too close to tell if one is within that margin. Signs are counted likewise. A percentage is null where the mean size is within the margin. Agreement between methods doesn't show that they're right.", "quantities": [{"quantity": "the energy of 7 CH4(g) → cyclo[C(CH2CH3)CH2CH2CH2CH2]* + 7.5 H2(g), in eV", "methods_and_checks": ["Plane-wave PAW DFT. rev-vdW-DF2 made the structures and vibrations, from starts that learned potentials proposed, and r²SCAN+rVV10, optB88-vdW and RPBE are single points on those structures. optB88-vdW is close kin to rev-vdW-DF2, so their agreement shows little, and RPBE has no dispersion, so it binds large fragments too weakly. A star marks what is adsorbed. Each fragment is alone in its cell on a clean face, where a film that grows is crowded and rough. Energies are electronic, with no zero-point energy unless they say so. Against 9 binding energies of H, O and small molecules on Ru, Rh and Ir, derived from measurements, the mean absolute error was 0.33 eV (29% of the mean size) in rev-vdW-DF2, 0.49 (43%) in r²SCAN+rVV10, 0.33 (29%) in optB88-vdW and 0.29 (25%) in RPBE. In rev-vdW-DF2, all of them were too strong. RPBE's error is mostly that of NH₃ and two alkanes, which it binds too weakly or not at all. In rev-vdW-DF2, 7 differences between them of over 0.2 eV (0.61 on average) were 25% off, and 100% had the right sign. So rev-vdW-DF2 missed our pass mark (0.2 eV and 25%, with differences under 50% off and 85% right in sign). Trends between faces are barely tested. No measured case had a halogen, a precursor or a large ligand, or was on Mo or a compound."], "members": [{"member": "Co(0001)", "rev-vdW-DF2": 5.02, "r²SCAN+rVV10": 5.64, "optB88-vdW": 4.97, "RPBE": 7.57}, {"member": "CoAl(110)", "note": "In DFT 2 of its 5 starts didn't stay whole, and the lowest of those became cyclo[C(CH2CH3)CH2CH2CH2CH]* + H*, so this minimum may be a high and short-lived one, whose energy is no guide to how strongly the face binds it.", "rev-vdW-DF2": 5.0, "r²SCAN+rVV10": 5.58, "optB88-vdW": 5.0, "RPBE": 7.4}, {"member": "CoSi₂(110)", "rev-vdW-DF2": 4.61, "r²SCAN+rVV10": 5.22, "optB88-vdW": 4.52, "RPBE": 6.96}, {"member": "CoSi₂(111)", "rev-vdW-DF2": 4.49, "r²SCAN+rVV10": 5.07, "optB88-vdW": 4.43, "RPBE": 6.71}, {"member": "CsCl-type RuSi(110)", "rev-vdW-DF2": 4.83, "r²SCAN+rVV10": 5.46, "optB88-vdW": 4.69, "RPBE": 7.24}, {"member": "IrAl(110)", "rev-vdW-DF2": 4.81, "r²SCAN+rVV10": 5.38, "optB88-vdW": 4.81, "RPBE": 7.16}, {"member": "IrSi(011)", "rev-vdW-DF2": 3.95, "r²SCAN+rVV10": 4.44, "optB88-vdW": 3.91, "RPBE": 6.32}, {"member": "Mo(110)", "rev-vdW-DF2": 4.3, "r²SCAN+rVV10": 4.78, "optB88-vdW": 4.37, "RPBE": 6.92}, {"member": "Ni(111)", "note": "In DFT 1 of its 5 starts didn't stay whole, and the lowest of those became cyclo[C(CH2CH3)CH2CH2CH2CH]* + H*, so this minimum may be a high and short-lived one, whose energy is no guide to how strongly the face binds it.", "rev-vdW-DF2": 4.89, "r²SCAN+rVV10": 5.48, "optB88-vdW": 4.81, "RPBE": 7.36}, {"member": "NiAl(100)", "rev-vdW-DF2": 4.23, "r²SCAN+rVV10": 4.88, "optB88-vdW": 4.15, "RPBE": 6.32}, {"member": "NiAl(110)", "rev-vdW-DF2": 5.27, "r²SCAN+rVV10": 5.98, "optB88-vdW": 5.16, "RPBE": 7.42}, {"member": "NiSi(010)", "rev-vdW-DF2": 4.12, "r²SCAN+rVV10": 4.6, "optB88-vdW": 4.07, "RPBE": 6.48}, {"member": "NiSi(111)", "rev-vdW-DF2": 4.0, "r²SCAN+rVV10": 4.57, "optB88-vdW": 3.94, "RPBE": 6.27}, {"member": "NiSi₂(111)", "rev-vdW-DF2": 4.14, "r²SCAN+rVV10": 4.7, "optB88-vdW": 4.06, "RPBE": 6.33}, {"member": "Ni₂Al₃(10-11)", "rev-vdW-DF2": 4.24, "r²SCAN+rVV10": 4.91, "optB88-vdW": 4.16, "RPBE": 6.29}, {"member": "Rh(100)", "rev-vdW-DF2": 4.32, "r²SCAN+rVV10": 4.7, "optB88-vdW": 4.3, "RPBE": 6.91}, {"member": "Rh(111)", "rev-vdW-DF2": 4.45, "r²SCAN+rVV10": 4.86, "optB88-vdW": 4.41, "RPBE": 7.04}, {"member": "Rh(211)", "rev-vdW-DF2": 3.98, "r²SCAN+rVV10": 4.34, "optB88-vdW": 3.99, "RPBE": 6.56}, {"member": "Ru(0001)", "note": "In DFT 1 of its 5 starts didn't stay whole, and the lowest of those became cyclo[C(CH2CH3)CH2CH2CH2CH]* + H*, so this minimum may be a high and short-lived one, whose energy is no guide to how strongly the face binds it.", "rev-vdW-DF2": 4.47, "r²SCAN+rVV10": 4.87, "optB88-vdW": 4.49, "RPBE": 7.26}, {"member": "Ru(10-11)", "rev-vdW-DF2": 4.25, "r²SCAN+rVV10": 4.66, "optB88-vdW": 4.28, "RPBE": 6.83}, {"member": "Ru(10-15)", "rev-vdW-DF2": 3.85, "r²SCAN+rVV10": 4.21, "optB88-vdW": 3.87, "RPBE": 6.43}, {"member": "RuAl(100)", "rev-vdW-DF2": 4.51, "r²SCAN+rVV10": 5.3, "optB88-vdW": 4.41, "RPBE": 6.51}, {"member": "RuAl(110)", "note": "In DFT 1 of its 5 starts didn't stay whole, and the lowest of those became cyclo[C(CHCH3)CH2CH2CH2CH2]* + H*, so this minimum may be a high and short-lived one, whose energy is no guide to how strongly the face binds it.", "rev-vdW-DF2": 4.5, "r²SCAN+rVV10": 5.01, "optB88-vdW": 4.57, "RPBE": 6.93}, {"member": "δ-Ni₂Si(100)", "rev-vdW-DF2": 4.38, "r²SCAN+rVV10": 4.82, "optB88-vdW": 4.44, "RPBE": 6.84}], "agreement": {"margin": 0.05, "all methods but RPBE": {"on_each_member's_sign": {"agree": 24, "disagree": 0}, "on_each_pair's_order": {"agree": 228, "disagree": 15, "too_close_to_tell": 33}}, "all methods": {"on_each_member's_sign": {"agree": 24, "disagree": 0}, "on_each_pair's_order": {"agree": 191, "disagree": 47, "too_close_to_tell": 38}}, "r²SCAN+rVV10 against rev-vdW-DF2": {"on_each_member's_sign": {"agree": 24, "disagree": 0}, "on_each_pair's_order": {"agree": 237, "disagree": 7, "too_close_to_tell": 32}, "mean_difference": 0.535, "mean_absolute_difference_as_percent_of_the_mean_size": 12.1, "mean_absolute_difference_in_changes_between_members_as_percent_of_their_mean_size": 31.3}, "optB88-vdW against rev-vdW-DF2": {"on_each_member's_sign": {"agree": 24, "disagree": 0}, "on_each_pair's_order": {"agree": 244, "disagree": 0, "too_close_to_tell": 32}, "mean_difference": -0.0333, "mean_absolute_difference_as_percent_of_the_mean_size": 1.3, "mean_absolute_difference_in_changes_between_members_as_percent_of_their_mean_size": 15.9}, "RPBE against rev-vdW-DF2": {"on_each_member's_sign": {"agree": 24, "disagree": 0}, "on_each_pair's_order": {"agree": 211, "disagree": 26, "too_close_to_tell": 39}, "mean_difference": 2.39, "mean_absolute_difference_as_percent_of_the_mean_size": 53.9, "mean_absolute_difference_in_changes_between_members_as_percent_of_their_mean_size": 54.2}}}]}